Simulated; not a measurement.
{"formula": "Sr2Ta2O7", "space_group": "C2/m", "property": "effective masses", "method": {"name": "r²SCAN without spin–orbit coupling or phonons, as the bare bands' conductivity masses, averaged over each edge's carriers at 300 K", "program": "The DFT code and BoltzTraP2 26.3.1", "known_error": "In our tests against HSE06 with spin–orbit coupling, r²SCAN's mean masses were 8% off for the electrons of 12 semiconductors and 13% off for the holes of nine, which were mostly too light."}, "notes": ["A carrier's mass is the harmonic mean over directions.", "The distance to the next band is the least at one k-point, among the states within 0.1 eV of the edge.", "Coordinates of k are in the reciprocal axes of the conventional cell.", "The remaining notes are on the crystal's structure and ground state.", "In a wide-gap oxide of Ti, V, Nb, Ta, Mo or W, the gap in r²SCAN is typically 0 to 15% below the measured edge of absorption, by our tests."], "caution": "Some of these results are doubtful; see the notes after them.", "values": {"electron_mass_mₑ": 2.6, "electron_masses_by_direction_mₑ": {"along a": 1.1, "normal to the ab plane": 7.3, "along b": 15}, "electron_density_of_states_mass_mₑ": 6.3, "effective_density_of_conduction_states_at_300_K_per_cm3": 3.9e+20, "conduction_bottom_at": "near k = (0.46, 0.04, −0.53)", "distance_to_the_next_conduction_band_eV": 0.18, "hole_mass_mₑ": 2.4, "hole_masses_by_direction_mₑ": {"at 9° from [10−1]": 1.6, "along [101]": 2.4, "along b": 5.1}, "hole_density_of_states_mass_mₑ": 3.7, "effective_density_of_valence_states_at_300_K_per_cm3": 1.8e+20, "valence_top_at": "zone-boundary point k = (0, 1, 0.5)", "distance_to_the_next_valence_band_eV": 0.11}, "structure": {"cell": {"a": 6.824, "b": 10.348, "c": 5.676, "beta": 101.97}, "sites": [["Sr", "4g", 0, 0.3138, 0], ["Ta", "4i", 0.2509, 0, 0.3928], ["O", "2c", 0, 0, 0.5], ["O", "4i", 0.4347, 0, 0.6979], ["O", "8j", 0.2231, 0.1491, 0.213]], "relaxed_in": "r²SCAN", "starting_structure": "a calculated one from the Alexandria database"}, "ground_state": {"method": "r²SCAN", "program": "dft", "energy_above_hull_meV_per_atom": 109, "magnetic_order": "none"}, "notes_on_the_results": {"notes": ["HSE06 puts the conduction bottom at Γ, so the electrons' masses may differ from these.", "HSE06 puts the valence top at zone-boundary point k = (0, 1, 0), so the holes' masses may differ from these.", "The remaining notes are on the crystal's structure and ground state.", "The crystal lies 109 meV per atom above another structure of this formula, one from the Materials Project in space group Cmc2_1."]}, "run_times": {"this_property": ["r²SCAN single point with band energies, 2 runs (11 atoms, 48 k-points): 7 s (bands at 1 k-point) and 19 s (bands at 89 k-points) on 4 vCPUs (AMD EPYC).", "r²SCAN single point with band energies, 4 runs (11 atoms, 48 k-points): from 10 s (bands at 255 k-points) to 19 s (bands at 320 k-points) on 16 vCPUs (AMD EPYC), summing to 55 s.", "BoltzTraP2, band interpolation and Boltzmann transport (11 atoms, 8 bands, 588 irreducible k-points): 9 s on 4 vCPUs (AMD EPYC).", "Together these used 17 vCPU-minutes."]}}